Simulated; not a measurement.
{"formula": "CsK2PdF5", "space_group": "P4/mbm", "property": "spin–orbit splittings at the band edges", "method": {"name": "r²SCAN with spin–orbit coupling", "program": "dft", "known_error": "In our tests on 11 semiconductors with no atom heavier than tellurium, r²SCAN's split-off energies were typically 5% under the measured ones (in Carrier and Wei, arXiv:cond-mat/0403409), while its gaps are usually too narrow, and its spin splittings have had only one test against measurement (Sakano et al., arXiv:1205.3005)."}, "notes": ["The bands, and so the gap, were made self-consistent with spin–orbit coupling, with no atom moved.", "The crystal has an inversion, which with time reversal keeps every level twofold, so no band's spins are split.", "Coordinates of k are in the reciprocal axes of the conventional cell.", "The remaining notes are on the crystal's structure and ground state.", "In our tests on compounds of Rh, Ir, Pd, Pt or Au with oxygen or a halogen, the gap in r²SCAN was typically 30 to 50% narrower than HSE06's, which may itself be too wide."], "structure": {"cell": {"a": 7.317, "c": 6.211}, "sites": [["Cs", "2a", 0, 0, 0], ["K", "4h", 0.1753, 0.6753, 0.5], ["Pd", "2d", 0, 0.5, 0], ["F", "2b", 0, 0, 0.5], ["F", "8k", 0.3681, 0.8681, 0.2269]], "relaxed_in": "r²SCAN", "starting_structure": "a calculated one from the Materials Project"}, "values": {"r²SCAN_gap_without_the_coupling_eV": 2.77, "r²SCAN_gap_with_the_coupling_eV": 2.64, "valence_top_at": "Z", "conduction_bottom_at": "near k = (0.33, 0.17, 0.5)", "valence_spin_splitting_meV": 0, "valence_spin_splitting_coefficient_α_eV_Å": 0, "conduction_spin_splitting_meV": 0, "conduction_spin_splitting_coefficient_α_eV_Å": 0}, "ground_state": {"method": "r²SCAN", "program": "dft", "energy_above_hull_meV_per_atom": 0, "magnetic_order": "none"}, "notes_on_the_results": {"notes": ["Without the coupling, neither edge is a threefold level that lies clear of the other bands, so no split-off energy is given."]}, "run_times": {"this_property": ["r²SCAN+SOC single point with band energies (18 atoms, 36 k-points, with a search for the band edges over many further k-points): 25 s on 16 vCPUs (AMD EPYC)."]}}